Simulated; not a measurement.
{"material": "Hf0.5Zr0.5O2 with Al on 3.12% of the cation sites, Gd on 3.12% of the cation sites and compensating vacancies on 1.56% of the O sites, stress-free", "series": ["Hf0.5Zr0.5O2 with 1 X on cation sites, 1 Gd on cation sites and 1 anion vacancy, in a cell of 32 formula units, stress-free: the element X changes", "Hf0.5Zr0.5O2 with 1 Al on cation sites, 1 X on cation sites and 1 anion vacancy, in a cell of 32 formula units, stress-free: the element X changes", "Fluorite oxides with 1 Al on cation sites, 1 Gd on cation sites and 1 anion vacancy, in a cell of 32 formula units, stress-free: the host changes", "Hf0.5Zr0.5O2 with n Al on cation sites, n Gd on cation sites and n anion vacancies, in a cell of 32 formula units, stress-free: the number n changes"], "method": "Plane-wave PAW DFT in our DFT code, with static nuclei, in a neutral periodic cell of 32 formula units, Hf15Zr15AlGdO63. Structures were searched with the learned potential PET-MAD, which also proposed the steps, and relaxed on r²SCAN+rVV10's forces at the k-point (¼, ¼, ¼). Values in r²SCAN, PBEsol and LDA are each relaxed again in that functional, on its own lattice, and HSE06's are single points on the r²SCAN+rVV10 structures. Energies, gaps and charges are taken on four k-points that include Γ, after a search for lower electronic states, which also tries spin in the main method, and in the others if the gap is narrow. A gap is between the last filled and the first empty level there, a defect's included. The smooth cutoff is centred at 570 eV, or 510 eV in HSE06. The cell's edges are free and its angles held, but for the monoclinic phase's own. The polar phase's long axis is a, its polar and spacer layers alternate along b, and its polar axis is c. Space groups are those of the pure oxides. Each phase was tested for a plateau by relaxing its atoms further, towards 0.001 eV/Å, and then its cell if they moved, and any fall of over 0.5 meV per formula unit was kept. The cations are in one fixed quasi-random arrangement. The 4f shell of Gd is held in the core. Coordinations are Hoppe's effective ones, with their weighted bond lengths. PET-MAD tried each compensating vacancy or guest anion on each site in turn, separately in each stress-free phase. The search for the tetragonal phase leans against forms in which Hf and Zr lose their eighth bond, and of two searches for a sevenfold phase, one that keeps it whole is preferred to one that half collapses. Two cells' levels are lined up by the mean electrostatic potential at their O atoms. There is no vibrational, surface or interface energy.", "known_errors": ["The checks against measurements give mean differences, for r²SCAN+rVV10 unless another method is named. Our marks were set beforehand. A value's is in brackets, and changes between compositions or stresses have to be within 50% of their size, with 80% going the right way.", "The polar phase's lattice constants, against measured ones of HfO2 with Ce, Y or Zr and of ZrO2: 0.6% off on 16 values (mark 1%). This met our marks.", "The HSE06 gap, against a film of Hf0.5Zr0.5O2: 6% too high on 1 value (mark 10%). This met our marks.", "The tetragonal phase's energy over the monoclinic's at 0 K, against the heats of that change in hot HfO2 and ZrO2: 28% too high on 2 values (mark 30%); the change is 98% off. This missed our marks.", "Whether the dopants with which one lab found a high remanent polarisation (Y, La, Sr, Ba, Nd, Sm and Er) favour polar over monoclinic HfO2, at 6.25%, more than those with a low one (Al, Ga, In, Mg, Co and Ni): 42 of 42 pairs go the right way. This met our marks. The order within either group wasn't tested.", "Which way HfO2's phases move with more Y, Sr, Ba, Mg or Ce, against experiment: 5 of 6 go the right way. This met our marks. The wrong one is Mg's.", "Other dopants weren't checked, nor the effects of vacancies or strain.", "VASP's r²SCAN+rVV10 differs by 6% on 23 energies (of 36 meV per formula unit on average).", "In undoped crystals, on 33 energies (of 47 meV per formula unit on average), the differences from the RPA are 6% for r²SCAN+rVV10, 33% for r²SCAN, 13% for PBEsol, 35% for LDA and 50% for HSE06.", "A doped cell's stress-free phases are searched twice, the second time harder. So a lower form may remain.", "Another quasi-random arrangement of the dopants changed 84 energies between phases by 24% on average, and 28 meV per formula unit at most."], "energy_over_the_polar_phase_meV_per_formula_unit": {"monoclinic (P2₁/c)": {"r²SCAN+rVV10": -36.0, "r²SCAN": -48.6, "PBEsol": -52.0, "LDA": -42.0, "HSE06": -57.5, "methods_agree_on_the_sign": "yes"}, "antipolar orthorhombic (Pbca)": {"r²SCAN+rVV10": -18.0, "r²SCAN": -12.0, "PBEsol": -15.1, "LDA": -18.3, "HSE06": -8.2, "methods_agree_on_the_sign": "yes"}, "tetragonal (P4₂/nmc)": {"r²SCAN+rVV10": 9.9, "r²SCAN": 13.9, "PBEsol": 10.2, "LDA": -1.3, "HSE06": 13.5, "methods_agree_on_the_sign": "too close to tell"}}, "lowest_of_these": {"r²SCAN+rVV10": "monoclinic", "r²SCAN": "monoclinic", "PBEsol": "monoclinic", "LDA": "monoclinic", "HSE06": "monoclinic"}, "r²SCAN+rVV10_over_the_polar_phase_in_two_other_quasi_random_arrangements_searched_once_meV_per_formula_unit": [{"monoclinic": -45.1, "antipolar": -23.7, "tetragonal": 10.1}, {"monoclinic": -30.2, "antipolar": -7.2, "tetragonal": 14.2}], "changes": {"from": "Hf0.5Zr0.5O2, stress-free", "the monoclinic (P2₁/c) phase's energy over the polar phase's, in meV per formula unit": {"r²SCAN+rVV10": 2.9, "r²SCAN": 7.1, "PBEsol": 4.4, "LDA": 2.2, "HSE06": 8.1, "methods_agree_on_the_sign": "yes"}, "the antipolar orthorhombic (Pbca) phase's energy over the polar phase's, in meV per formula unit": {"r²SCAN+rVV10": -1.2, "r²SCAN": 1.0, "PBEsol": -1.1, "LDA": -2.4, "HSE06": 2.3, "methods_agree_on_the_sign": "no"}, "the tetragonal (P4₂/nmc) phase's energy over the polar phase's, in meV per formula unit": {"r²SCAN+rVV10": -44.0, "r²SCAN": -42.5, "PBEsol": -40.3, "LDA": -40.5, "HSE06": -40.7, "methods_agree_on_the_sign": "yes"}, "the polar phase's gap, in eV": {"r²SCAN+rVV10": -0.45, "r²SCAN": -0.37, "PBEsol": -0.34, "LDA": -0.39, "HSE06": -0.43, "methods_agree_on_the_sign": "yes"}, "the polar phase's last filled and first empty levels, in eV": {"HSE06": [0.01, -0.41]}}, "phases": {"polar orthorhombic (Pca2₁)": {"search": "PET-MAD relaxed 91 starts, of which 91 kept this phase, and r²SCAN+rVV10 refined 14.", "r²SCAN+rVV10": {"a_b_c_A": [5.258, 5.051, 5.083], "volume_per_cation_site_A3": 33.75, "by_element": {"Al": {"coordination": 4.9, "bond_A": 1.882, "bader_charge_e": 2.58}, "Hf": {"coordination": 6.7, "bond_A": 2.127, "bader_charge_e": 2.73}, "Zr": {"coordination": 6.5, "bond_A": 2.14, "bader_charge_e": 2.69}, "Gd": {"coordination": 6.8, "bond_A": 2.29, "bader_charge_e": 2.21}, "O": {"coordination": 3.3, "bond_A": 2.125, "bader_charge_e": -1.36}}, "mean_anion_shifts_from_fluorite_A": {"tetragonal_along_a": 0.35, "polar_along_c": 0.253, "antipolar_along_c": 0.26}, "rms_shift_from_the_pure_phase_A": 0.13}, "r²SCAN": {"a_b_c_A": [5.276, 5.063, 5.097]}, "PBEsol": {"a_b_c_A": [5.249, 5.046, 5.076]}, "LDA": {"a_b_c_A": [5.2, 5.008, 5.034]}, "gap_eV": {"r²SCAN+rVV10": 4.13, "r²SCAN": 4.21, "PBEsol": 3.69, "LDA": 3.66, "HSE06": 5.29}, "lowest_sites_found": [{"what": "anion vacancy", "bonded_sites": ["Al", "Hf", "Zr"], "nearest_dopant_A": 2.0}]}, "monoclinic (P2₁/c)": {"search": "PET-MAD relaxed 91 starts, of which 91 kept this phase, and r²SCAN+rVV10 refined 14.", "r²SCAN+rVV10": {"a_b_c_A": [5.268, 5.123, 5.2], "angles_deg": [90.0, 90.0, 99.3], "volume_per_cation_site_A3": 34.62, "by_element": {"Al": {"coordination": 4.9, "bond_A": 1.907, "bader_charge_e": 2.59}, "Hf": {"coordination": 6.7, "bond_A": 2.125, "bader_charge_e": 2.72}, "Zr": {"coordination": 6.6, "bond_A": 2.137, "bader_charge_e": 2.68}, "Gd": {"coordination": 6.7, "bond_A": 2.284, "bader_charge_e": 2.2}, "O": {"coordination": 3.4, "bond_A": 2.126, "bader_charge_e": -1.36}}}, "r²SCAN": {"a_b_c_A": [5.299, 5.146, 5.201], "angles_deg": [90.0, 90.0, 99.5]}, "PBEsol": {"a_b_c_A": [5.274, 5.124, 5.189], "angles_deg": [90.0, 90.0, 99.7]}, "LDA": {"a_b_c_A": [5.219, 5.079, 5.155], "angles_deg": [90.0, 90.0, 99.6]}, "gap_eV": {"r²SCAN+rVV10": 4.29, "r²SCAN": 4.3, "PBEsol": 3.78, "LDA": 3.77, "HSE06": 5.42}, "last_filled_and_first_empty_levels'_shifts_from_the_polar_phase_eV": {"HSE06": [-0.03, 0.1]}, "lowest_sites_found": [{"what": "anion vacancy", "bonded_sites": ["Al", "Hf", "Zr"], "nearest_dopant_A": 2.0}]}, "antipolar orthorhombic (Pbca)": {"search": "PET-MAD relaxed 91 starts, of which 91 kept this phase, and r²SCAN+rVV10 refined 13.", "r²SCAN+rVV10": {"a_b_c_A": [5.235, 5.019, 5.076], "volume_per_cation_site_A3": 33.34, "by_element": {"Al": {"coordination": 4.9, "bond_A": 1.901, "bader_charge_e": 2.59}, "Hf": {"coordination": 6.8, "bond_A": 2.135, "bader_charge_e": 2.73}, "Zr": {"coordination": 6.6, "bond_A": 2.14, "bader_charge_e": 2.68}, "Gd": {"coordination": 6.9, "bond_A": 2.303, "bader_charge_e": 2.21}, "O": {"coordination": 3.4, "bond_A": 2.129, "bader_charge_e": -1.36}}}, "r²SCAN": {"a_b_c_A": [5.244, 5.034, 5.091]}, "PBEsol": {"a_b_c_A": [5.227, 5.014, 5.069]}, "LDA": {"a_b_c_A": [5.187, 4.973, 5.025]}, "gap_eV": {"r²SCAN+rVV10": 4.33, "r²SCAN": 4.36, "PBEsol": 3.83, "LDA": 3.78, "HSE06": 5.46}, "last_filled_and_first_empty_levels'_shifts_from_the_polar_phase_eV": {"HSE06": [-0.12, 0.06]}, "lowest_sites_found": [{"what": "anion vacancy", "bonded_sites": ["Al", "Zr", "Zr"], "nearest_dopant_A": 2.1}]}, "tetragonal (P4₂/nmc)": {"search": "PET-MAD relaxed 91 starts, of which 91 kept this phase, and r²SCAN+rVV10 refined 18.", "r²SCAN+rVV10": {"a_b_c_A": [5.186, 5.076, 5.075], "volume_per_cation_site_A3": 33.39, "by_element": {"Al": {"coordination": 4.0, "bond_A": 1.811, "bader_charge_e": 2.59}, "Hf": {"coordination": 6.4, "bond_A": 2.127, "bader_charge_e": 2.73}, "Zr": {"coordination": 6.6, "bond_A": 2.145, "bader_charge_e": 2.69}, "Gd": {"coordination": 7.8, "bond_A": 2.349, "bader_charge_e": 2.22}, "O": {"coordination": 3.2, "bond_A": 2.127, "bader_charge_e": -1.37}}, "rms_shift_from_the_pure_phase_A": 0.21, "share_of_Hf_and_Zr_with_eight_bonds_of_those_that_vacancies_allow": 0.8}, "r²SCAN": {"a_b_c_A": [5.211, 5.087, 5.089]}, "PBEsol": {"a_b_c_A": [5.171, 5.07, 5.068]}, "LDA": {"a_b_c_A": [5.101, 5.029, 5.022]}, "gap_eV": {"r²SCAN+rVV10": 4.6, "r²SCAN": 4.64, "PBEsol": 4.11, "LDA": 4.12, "HSE06": 5.75}, "last_filled_and_first_empty_levels'_shifts_from_the_polar_phase_eV": {"HSE06": [-0.09, 0.37]}, "lowest_sites_found": [{"what": "anion vacancy", "bonded_sites": ["Hf", "Hf", "Zr", "Zr"], "nearest_dopant_A": 4.0}]}, "non-polar orthorhombic (Pbcn)": {"search": "PET-MAD relaxed 91 starts, of which 91 kept this phase, and r²SCAN+rVV10 refined 8.", "not_found": "In r²SCAN+rVV10 it relaxed to a structure nearer to the polar phase. It ended 0.13 Å rms from the pure polar phase, with 0 atoms over 0.7 Å from its sites, and 8% of the way to another variant of it. That end lies at +1.1 meV per formula unit from the polar phase."}}, "r²SCAN+rVV10_structure_of_the_polar_phase": {"cell_A": [[10.515, 0.0, 0.0], [0.0, 10.103, 0.0], [0.0, 0.0, 10.166]], "fractional_positions": {"Al": "0.0524 0.0287 0.0336", "Hf": "0.0146 0.0103 0.4964; 0.9799 0.2398 0.7511; 0.0143 0.5058 0.4981; 0.9855 0.7431 0.2486; 0.2650 0.2415 0.5030; 0.2657 0.7426 0.4998; 0.4853 0.2400 0.2487; 0.4822 0.2407 0.7477; 0.5109 0.5054 0.0003; 0.5153 0.5101 0.5003; 0.4839 0.7403 0.2514; 0.7328 0.0107 0.7444; 0.7672 0.2398 0.9950; 0.7664 0.2409 0.4949; 0.7463 0.7368 0.0106", "Zr": "0.9874 0.2397 0.2448; 0.0119 0.5132 0.9974; 0.9876 0.7369 0.7337; 0.2415 0.0043 0.2577; 0.2238 0.0090 0.7561; 0.2662 0.2458 0.9977; 0.2318 0.5069 0.7478; 0.2601 0.7436 0.9989; 0.5165 0.0078 0.9977; 0.5151 0.0122 0.4984; 0.4803 0.7426 0.7497; 0.7395 0.0060 0.2443; 0.7363 0.5004 0.2518; 0.7330 0.5057 0.7517; 0.7635 0.7426 0.4983", "Gd": "0.2377 0.5065 0.2501", "O": "0.1483 0.1407 0.1316; 0.1166 0.1469 0.3798; 0.1315 0.1460 0.6313; 0.1034 0.1443 0.8876; 0.0600 0.4032 0.1654; 0.1766 0.4070 0.4445; 0.0610 0.4122 0.6825; 0.1817 0.4133 0.9288; 0.1226 0.6552 0.1193; 0.1120 0.6507 0.3796; 0.1325 0.6443 0.6216; 0.1110 0.6475 0.8696; 0.0670 0.9163 0.1847; 0.1829 0.9119 0.4353; 0.0611 0.9110 0.6760; 0.1504 0.9083 0.9366; 0.3943 0.0974 0.1273; 0.3676 0.1120 0.3768; 0.3821 0.1064 0.6254; 0.3591 0.1069 0.8750; 0.3257 0.3289 0.1694; 0.4281 0.3462 0.4249; 0.3159 0.3397 0.6798; 0.4329 0.3417 0.9225; 0.3889 0.6145 0.1195; 0.3738 0.6150 0.3820; 0.3825 0.6077 0.6257; 0.3599 0.6073 0.8752; 0.3167 0.8387 0.1792; 0.4286 0.8497 0.4234; 0.3096 0.8412 0.6820; 0.4235 0.8473 0.9244; 0.6419 0.1388 0.1221; 0.6183 0.1444 0.3723; 0.6330 0.1475 0.6227; 0.6093 0.1426 0.8732; 0.5668 0.4059 0.1765; 0.6788 0.4084 0.4298; 0.5654 0.4106 0.6802; 0.6821 0.4119 0.9298; 0.6309 0.6367 0.1307; 0.6164 0.6447 0.3768; 0.6340 0.6435 0.6280; 0.6066 0.6435 0.8804; 0.5760 0.8975 0.1679; 0.6817 0.9089 0.4217; 0.5651 0.9092 0.6756; 0.6931 0.9064 0.9221; 0.9044 0.1064 0.1030; 0.8672 0.1057 0.3664; 0.8828 0.1080 0.6159; 0.8511 0.1199 0.8586; 0.8143 0.3320 0.1770; 0.9272 0.3440 0.4210; 0.8144 0.3432 0.6707; 0.9226 0.3556 0.9165; 0.8775 0.6036 0.1248; 0.8655 0.6087 0.3741; 0.8828 0.6041 0.6236; 0.8637 0.6440 0.8772; 0.8257 0.8433 0.1642; 0.9301 0.8447 0.4256; 0.8195 0.8440 0.6775"}}, "run_times": ["one phase's search with PET-MAD, and its r²SCAN+rVV10 relaxations in our DFT code, 20 runs (95 atoms): 519 to 2,335 s each on 8 vCPUs (AMD EPYC, AMD EPYC 9755, Intel Xeon, Intel Xeon 6975P-C).", "tighter r²SCAN+rVV10 relaxations of the phases in our DFT code, 12 runs (95 atoms): 57 to 124 s each on 8 vCPUs (AMD EPYC 9755, Intel Xeon 6975P-C).", "r²SCAN+rVV10 single points in our DFT code, with a search for lower electronic states and Bader charges (95 atoms): 2,410 s on 8 vCPUs (AMD EPYC 9755).", "the phases, bands and saddle relaxed again in r²SCAN, in our DFT code, with steps from PET-MAD (95 atoms): 2,402 s on 8 vCPUs (AMD EPYC 9755).", "tighter r²SCAN relaxations of the phases in our DFT code (95 atoms): 280 s on 8 vCPUs (AMD EPYC 9755).", "r²SCAN single points in our DFT code, with a search for lower electronic states (95 atoms): 888 s on 8 vCPUs (AMD EPYC 9755).", "the phases, bands and saddle relaxed again in PBEsol, in our DFT code, with steps from PET-MAD (95 atoms): 2,051 s on 8 vCPUs (AMD EPYC 9755).", "tighter PBEsol relaxations of the phases in our DFT code (95 atoms): 323 s on 8 vCPUs (AMD EPYC 9755).", "PBEsol single points in our DFT code, with a search for lower electronic states (95 atoms): 617 s on 8 vCPUs (AMD EPYC 9755).", "the phases, bands and saddle relaxed again in LDA, in our DFT code, with steps from PET-MAD (95 atoms): 3,128 s on 8 vCPUs (AMD EPYC 9755).", "tighter LDA relaxations of the phases in our DFT code (95 atoms): 213 s on 8 vCPUs (AMD EPYC 9755).", "LDA single points in our DFT code, with a search for lower electronic states (95 atoms): 424 s on 8 vCPUs (AMD EPYC 9755).", "HSE06 single points in our DFT code, with a search for lower electronic states, 2 runs (95 atoms): 70 to 104 s each on one H100.", "r²SCAN+rVV10 single points in our DFT code, with a search for lower electronic states, 3 runs (95 atoms): 184 to 305 s each on 8 vCPUs (AMD EPYC 9755)."]}